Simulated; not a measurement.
{"formula": "K3Cu3Nb2Se8", "space_group": "C2/c", "property": "refractive index and optical absorption", "method": {"name": "r²SCAN+rVV10 by independent particles, moved to HSE06's gap, without excitons, local fields, phonons or spin–orbit coupling", "program": "dft", "known_error": "In our tests on 54 crystals with direct gaps over 1.2 eV, it missed the refractive index measured below the gap by 3% on average, while Abbe numbers were about a quarter too high, and absorption near the edge was often only half the measured."}, "notes": ["The onsets share the error of HSE06's gap. In our tests on nine compounds of Cu with an early transition metal, HSE06 was usually too wide, by 0.3 eV on average, and in two such oxides of Ag it was within 0.25.", "Coordinates of k are in the reciprocal axes of the conventional cell.", "The remaining notes are on the crystal's structure and ground state.", "r²SCAN+rVV10 puts Cu's and Ag's filled d levels too high, so such a compound's gap is typically 0.6 to 1.1 eV too narrow, and can close."], "values": {"refractive_index_at_long_wavelengths": 2.45, "electronic_permittivity": 6.02, "refractive_index_at_589_nm": 2.73, "refractive_index_at_589_nm_by_polarisation": {"nearly perpendicular to the ab plane": 2.58, "at 8° from a": 2.76, "along b": 2.84}, "birefringence_at_long_wavelengths": 0.197, "birefringence_at_589_nm": 0.261, "abbe_number": null, "onset_of_direct_absorption_at_1_per_μm_eV": 2.61, "onset_above_band_gap_eV": 0.19, "onset_of_direct_absorption_at_10_per_μm_eV": 2.73, "direct_absorption_at_589_nm_per_μm": 0, "efficiency_of_an_ideal_solar_cell_0.5_μm_thick_by_direct_absorption_percent": 9.9}, "structure": {"cell": {"a": 24.044, "b": 5.671, "c": 14.856, "beta": 122.11}, "sites": [["K", "4a", 0, 0, 0], ["K", "8f", 0.1861, 0.4775, 0.0885], ["Cu", "4e", 0, 0.7375, 0.25], ["Cu", "8f", 0.1236, 0.2316, 0.28], ["Nb", "8f", 0.1267, 0.2689, 0.7807], ["Se", "8f", 0.0338, 0.4886, 0.154], ["Se", "8f", 0.093, 0.0251, 0.8786], ["Se", "8f", 0.1595, 0.0152, 0.686], ["Se", "8f", 0.2163, 0.479, 0.3973]], "relaxed_in": "r²SCAN+rVV10", "starting_structure": "a calculated one from the Materials Project"}, "ground_state": {"method": "r²SCAN+rVV10", "program": "dft", "energy_above_hull_meV_per_atom": 0, "magnetic_order": "none"}, "notes_on_the_results": {"notes": ["Every transition is moved up by 0.66 eV, which makes the least direct gap 2.54 eV, as in HSE06. The band gap in HSE06 is 2.42 eV, and without phonons nothing is absorbed between the two.", "The transition across r²SCAN+rVV10's least direct gap, at the zone-boundary point k = (0.5, 0.5, 0), is forbidden or nearly so: its Kane energy 2|p|²/m is under 0.01 eV. The first transition at that point whose mean Kane energy is 1 eV or more lies 1.06 eV higher.", "The polarisations' onsets lie close together: their spread, from where one reaches 1 per μm to where all do, is 0.06 eV.", "Up to 10 eV, the mean ε₂, smoothed by 0.1 eV, has peaks of 6.9 at 3.8 eV, 5.7 at 5.6 eV and 4.9 at 8.8 eV.", "The mean index rises by 0.4017 from 656 to 486 nm, for an Abbe number of 4.3, which doesn't count, since the crystal absorbs at or near those wavelengths.", "Sunlight (AM1.5G) offers 7.3 mA/cm² above the band gap of 2.42 eV, of which a film 500 nm thick on a mirror, with no reflection at its front, absorbs 5.1 by direct transitions. With only the radiative loss of a perfect absorber with that gap, a film's efficiency would be 9.9%."]}, "run_times": {"this_property": ["HSE06 single point with band energies (32 atoms, 12 k-points, bands at 5 k-points): 51 s on 32 vCPUs (AMD EPYC).", "r²SCAN+rVV10 single point with independent-particle optics (32 atoms, 24 k-points, 411 bands, k·p interpolation between the k-points): 2.0 min on 16 vCPUs (Intel Xeon).", "r²SCAN+rVV10 single point with independent-particle optics (32 atoms, 24 k-points, 1 k-point for the optics, 77 empty bands): 44 s on 16 vCPUs (AMD EPYC).", "Together these used 71 vCPU-minutes."]}}